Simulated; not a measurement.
{"fragment": "Ru(dmbd)(CO)2", "formula": "RuC8H10O2", "abbreviations": {"dmbd": "2,3-dimethylbutadiene, C6H10"}, "face": "RuAl(100)", "about": "Part of a network of reactions for the thermal atomic layer deposition of RuAl on itself. The slab was cut from the crystal at rev-vdW-DF2's lattice (a = 2.993 Å), and is 8.8 Å thick, with its lowest 57% of atoms held and Al outermost. In rev-vdW-DF2 it had the lowest surface energy of 8 endings of 5 low-index faces that aren't polar, each in its smallest cell, at chemical potentials midway between those of the film's equilibria with its two neighbouring solids. In rev-vdW-DF2's tests of this slab with Cl, CO and an adatom, a finer k-mesh than the energies' moved an energy of adsorption by up to 0.02 eV (0.9%), a wider cell (where the site was the same) by 0.02 eV (0.9%), and more held layers by 0.02 eV (1.2%), where the percentages are of those energies' mean size.", "method": "Plane-wave PAW DFT. rev-vdW-DF2 made the structures and vibrations, from starts that learned potentials proposed, and r²SCAN+rVV10, optB88-vdW and RPBE are single points on those structures. optB88-vdW is close kin to rev-vdW-DF2, so their agreement shows little, and RPBE has no dispersion, so it binds large fragments too weakly. A star marks what is adsorbed. Each fragment is alone in its cell on a clean face, where a film that grows is crowded and rough. Energies are electronic, with no zero-point energy unless they say so. The slab is Al72Ru54, with its lowest 72 atoms held, in a cell of 1.61 nm² by 27.5 Å, with a dipole correction. Its k-mesh is 2×2 shifted for structures and 3×3 for energies, which are extrapolated from a Gaussian smearing of 0.2 eV. Each energy had a search for lower electronic states. rev-vdW-DF2's also tested for a magnet, and the other methods have spin only where it found one. Free molecules and solids were relaxed in rev-vdW-DF2 too, in cells and meshes of their own, and each method has one cutoff for them and the slab. Atoms count as bonded within 1.22 times the sum of their covalent radii plus 0.1 Å, and hollows of different stacking aren't told apart. Wavenumbers are with the slab held still, so by the reduced mass the stretch of a bond to one of its atoms is too low, by up to about half where that atom is much the lighter.", "search": "The learned potential PET-MAD relaxed 112 starts, which were made by docking it at random sites. It then tried 96 changes to the lowest. Another learned potential relaxed 144 more starts. DFT relaxed 5 of the proposed structures. Its state came from none of those searches' starts, but from a second search or a saddle's descent.", "known_errors": ["Against 9 binding energies of H, O and small molecules on Ru, Rh and Ir, derived from measurements, the mean absolute error was 0.33 eV (29% of the mean size) in rev-vdW-DF2, 0.49 (43%) in r²SCAN+rVV10, 0.33 (29%) in optB88-vdW and 0.29 (25%) in RPBE. In rev-vdW-DF2, all of them were too strong. RPBE's error is mostly that of NH₃ and two alkanes, which it binds too weakly or not at all. In rev-vdW-DF2, 7 differences between them of over 0.2 eV (0.61 on average) were 25% off, and 100% had the right sign. So rev-vdW-DF2 missed our pass mark (0.2 eV and 25%, with differences under 50% off and 85% right in sign). Trends between faces are barely tested. No measured case had a halogen, a precursor or a large ligand, or was on Mo or a compound.", "In all 26 whole reactions that were checked against tabulated enthalpies (of metal halides, carbonyls and RuO₄), all four methods put the way from the gaseous precursor to the film too far uphill, by a mean 1.6 to 1.9 eV a molecule (47% to 57% of the mean size). Their spread doesn't show this error, and how it's shared among the steps is unknown.", "A random 75 early fragments were searched again, about three times as hard and from another seed. In rev-vdW-DF2 that found a state over 0.1 eV lower (3% of a mean formation energy) in 6 of them, by at most 0.8 eV. The larger ones among them had had about 50 to 65 starts on PET-MAD, where later ones have 112."], "first_starts_that_became_something_else_on_PET-MAD": {"Ru(OCCO)(dmbd)*": 1, "Ru(CH3C(CH2)C(CH3)CH2CO)(CO)*": 1, "Ru(CO)2* + dmbd*": 1, "Ru(dmbd)(CO)* + CO*": 1}, "formation_energy_eV": {"reaction": "Ru(solid) + 8 CH4(g) + 2 H2O(g) → Ru(dmbd)(CO)2* + 13 H2(g)", "rev-vdW-DF2": 6.96, "r²SCAN+rVV10": 8.13, "optB88-vdW": 6.65, "RPBE": 9.19, "range": "2.54 eV, 33% of their mean size (1.48 eV without RPBE)", "signs": "agree"}, "in_rev-vdW-DF2": {"bonded": "Ru to 4 Al and 1 Ru; C to 1 Al (×3)", "bonds_to_the_slab_Å": {"Ru1–Al(s)": [2.67, 2.69, 2.72, 2.75], "Ru1–Ru(s)": [3.1], "C2–Al(s)": [2.25], "C11–Al(s)": [2.46], "C18–Al(s)": [2.5]}, "own_bonds_Å": {"C2–C5": 1.42, "C5–C6": 1.51, "Ru1–C10": 2.21, "C5–C10": 1.47, "Ru1–C11": 2.25, "C10–C11": 1.46, "C10–C14": 1.52, "Ru1–C18": 1.88, "C18–O19": 1.17, "Ru1–C20": 1.9, "C20–O21": 1.17}, "bader_charge_e": -1.98, "bader_charges_e": {"Ru1": -0.29, "C2": -0.44, "C5": -0.03, "C6": 0.01, "C10": -0.07, "C11": -0.37, "C14": 0.04, "C18": 0.65, "O19": -1.15, "C20": 0.75, "O21": -1.14}, "work_function_eV": {"clean": 3.39, "with_it": 3.68}, "d_band_centre_of_the_bonded_atoms_when_clean_eV": -1.23, "largest_move_of_a_slab_atom_Å": 0.23, "wavenumbers_cm-1": "38 58 66 85 92 102 112 121 125 134 147 179 203 234 263 284 341 362 387 412 437 455 462 485 503 520 525 583 631 717 756 781 903 962 970 984 986 1012 1027 1164 1202 1285 1334 1343 1362 1399 1412 1426 1441 1443 1451 1853 1907 2880 2907 2913 2951 2959 2997 3031 3038 3042 3056", "poses_and_their_eV_above_it_on_the_structures_mesh": [["Ru to 4 Al and 1 Ru; C to 1 Al (×3)", 0.0], ["Ru to 4 Al and 1 Ru; C to 1 Al", 0.11], ["Ru to 3 Al; C to 1 Al (×3)", 0.2], ["Ru to 4 Al and 1 Ru; C to 1 Al", 0.24]], "structure_Å": "Ru1 0.00 0.00 1.80; C2 2.04 -3.44 2.36; H3 1.96 -4.50 2.65; H4 3.06 -3.05 2.46; C5 1.01 -2.64 2.92; C6 -0.19 -3.39 3.45; H7 0.07 -3.87 4.41; H8 -0.45 -4.21 2.76; H9 -1.07 -2.76 3.60; C10 1.14 -1.22 3.25; C11 2.10 -0.40 2.51; H12 2.54 0.45 3.04; H13 2.88 -0.96 1.97; C14 0.82 -0.85 4.69; H15 1.52 -1.38 5.37; H16 -0.20 -1.13 4.98; H17 0.93 0.23 4.85; C18 -1.69 -0.49 2.46; O19 -2.63 -0.85 3.06; C20 0.00 1.66 2.74; O21 -0.06 2.60 3.43; Ru(s) 0.05 0.09 -1.30; Al(s) 0.03 2.15 0.09; Al(s) 2.12 0.06 0.10; Al(s) -2.03 0.10 0.05; Al(s) 0.03 -2.00 0.04; Al(s) 2.11 -4.02 0.19"}, "run_times": ["a search for a fragment's poses with the learned potential PET-MAD (147 atoms): 1,246 s on 16 vCPUs (AMD EPYC).", "relaxations with a learned potential, and not DFT (147 atoms): 42 s on one shared H100.", "rev-vdW-DF2 relaxation of a slab, 6 runs (126 to 147 atoms): 84 to 802 s each on 16 vCPUs (AMD EPYC).", "rev-vdW-DF2 single point on a slab, with a search for lower electronic states, 3 runs (126 to 147 atoms): 52 to 442 s each on 16 vCPUs (AMD EPYC).", "r²SCAN+rVV10 single point on a slab, with a search for lower electronic states, 2 runs (126 to 147 atoms): 310 to 325 s each on 16 vCPUs (AMD EPYC).", "optB88-vdW single point on a slab, with a search for lower electronic states, 2 runs (126 to 147 atoms): 91 to 162 s each on 16 vCPUs (AMD EPYC).", "RPBE single point on a slab, with a search for lower electronic states, 2 runs (126 to 147 atoms): 63 to 101 s each on 16 vCPUs (AMD EPYC).", "rev-vdW-DF2 force constants of an adsorbate by finite differences in the DFT code, 4 runs (147 atoms): 692 to 1,600 s each on 16 vCPUs (AMD EPYC)."]}